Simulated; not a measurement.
{"formula": "BaTiO3", "space_group": "P4mm", "property": "a dopant's or impurity's charge states, levels and formation energy", "of": {"defect": "Gd on Ba's site"}, "series": ["Guests on Ba's site in BaTiO3 (P4mm)", "Gd on Ba's site in different crystals"], "results": {"r²SCAN": {"method": {"name": "r²SCAN supercell at one k-point, searched from several starting structures in PBEsol, corrected for its size, and set against HSE06's band edges, with the energies of the states that are stable or nearly so from a larger supercell of 130 atoms, with the 4f electrons of Gd held in the core, as many as Gd³⁺ has", "program": "VASP 6.6.1 for the supercells and the alignment of the band edges, and our DFT code for the host's permittivities, gap in HSE06 and competing phases, with our own scripts for the search, the relaxations and the size correction", "known_error": "As it's run here, 16 levels of single donors were 0.12 eV from measured ones on average, or 39% of their mean depth. It gave no value for 4 more, which may be the harder ones. The tests of the method as it's run here weren't blind: the calculation, and our rules for which values count, were refined after results on those cases had been seen, though nothing was fitted to them. With earlier builds and no larger supercell, a blind test missed our pass mark on 20 donors, whose depths were 0.15 eV from measured ones on average (75% of the mean depth). Any level at which the 4f shell of Gd gains or loses an electron is missing, and so is any charge that needs one. Formation energies were checked only for 8 interstitial 3d metals in Si, and were 0.43 eV (16%) from measured ones on average, and mostly too low.", "formation_energies": "They are VASP's, all raised by 0.29 eV, which is our DFT code's difference from it on single points at a charge of +1, each with its own elements. That is because VASP's PAW files here are lighter."}, "values": {"host_band_gap_in_HSE06_eV": 3.31, "stable_charges": [1, 0], "further_charges_may_be_stable": true, "transition_levels": [{"charges": "+1/0", "rests_on": "a hydrogen-like model with r²SCAN's band mass", "above_valence_band_eV": 3.31, "below_conduction_band_eV": 0.0, "kind": "shallow donor"}], "formation_energy_with_fermi_level_at_valence_band_top_eV": {"+1": -3.13, "0": 0.17}, "formation_energy_with_fermi_level_in_mid_gap_eV": -1.48, "growth_for_these_energies": {"favours_the_defect": "most", "chemical_potentials_from_elements_at_0_K_eV": {"Gd": -1.69, "Ba": -1.16}, "in_equilibrium_with": ["solid TiO from the Materials Project", "solid Gd₂TiO₅ from the Materials Project"]}}, "bader_charges": {"method": "Bader's partition of r²SCAN's density in our DFT code, on VASP's structures and spins, in units of e. They are usually much smaller than formal charges.", "by_the_cell's_charge": {"+1": {"guest": 2.23, "atom_that_it_replaces": 1.57, "nearest_neighbours": [{"element": "O", "count": 8, "mean_charge": -1.29, "in_the_perfect_crystal": -1.29}]}}}, "second_code": {"method": "Our DFT code repeated the stable states in r²SCAN as single points on VASP's structures and spins, with its own PAW files and its own energies of the elements. It then searched each for a lower electronic state, with the spin free and the atoms held. The structures, the band edges, any change in a larger supercell and any hydrogen-like estimate are taken from the first calculation, so those aren't checked.", "formation_energy_from_the_elements_in_mid_gap": {"VASP_eV": -2.3, "dft_eV": -2.01, "difference_as_percent": 12.7}, "search_by_charge": {"+1": "It found no state more than 0.05 eV lower."}}}, "HSE06": {"method": {"name": "HSE06 supercell at one k-point, with the atoms relaxed from where r²SCAN left them after a search in PBEsol, and corrected for its size, with r²SCAN's changes of energy in a larger supercell of 130 atoms, with the 4f electrons of Gd held in the core, as many as Gd³⁺ has", "program": "Our DFT code, after the semilocal runs in VASP 6.6.1, with our own scripts for the search, the relaxations and the size correction", "known_error": "As it's run here, 19 levels of single donors were 0.10 eV from measured ones on average, or 32% of their mean depth. It gave no value for 1 more, which may be the harder ones. The tests of the method as it's run here weren't blind: the calculation, and our rules for which values count, were refined after results on those cases had been seen, though nothing was fitted to them. With an earlier build of VASP, no larger supercell and the atoms held, a blind test missed our pass mark on 20 donors, whose depths were 0.13 eV from measured ones on average (59% of the mean depth). Any level at which the 4f shell of Gd gains or loses an electron is missing, and so is any charge that needs one."}, "values": {"host_band_gap_eV": 3.35, "stable_charges": [1, 0], "further_charges_may_be_stable": true, "transition_levels": [{"charges": "+1/0", "above_valence_band_eV": 3.34, "below_conduction_band_eV": 0.0}]}}, "DD-RSH-CAM": {"method": {"name": "DD-RSH-CAM supercell at one k-point, with the atoms relaxed from where r²SCAN left them after a search in PBEsol, and corrected for its size, with r²SCAN's changes of energy in a larger supercell of 130 atoms, with the 4f electrons of Gd held in the core, as many as Gd³⁺ has", "program": "Our DFT code, after the semilocal runs in VASP 6.6.1, with our own scripts for the search, the relaxations and the size correction", "known_error": "As it's run here, 20 levels of single donors were 0.15 eV from measured ones on average, or 50% of their mean depth, and mostly too deep. The tests of the method as it's run here weren't blind: the calculation, and our rules for which values count, were refined after results on those cases had been seen, though nothing was fitted to them. With an earlier build of VASP, no larger supercell and the atoms held, a blind test missed our pass mark on 17 donors, whose depths were 0.19 eV from measured ones on average (79% of the mean depth). Any level at which the 4f shell of Gd gains or loses an electron is missing, and so is any charge that needs one."}, "values": {"host_band_gap_eV": 4.31, "stable_charges": [1, 0], "further_charges_may_be_stable": true, "transition_levels": [{"charges": "+1/0", "above_valence_band_eV": 3.67, "below_conduction_band_eV": 0.65}], "capture_of_a_carrier": {"charge_before": 0, "captures": "hole", "zero_phonon_line_eV": 3.67, "relaxation_energy_eV": 1.07, "mean_phonon_energy_meV": 84, "huang_rhys_factor": 12.7, "classical_barrier_to_nonradiative_capture_eV": 1.57, "emission_peak_if_radiative_eV": 2.59, "emission_width_at_300_K_eV": 0.74}}}}, "agreement": "The functionals r²SCAN, HSE06 and DD-RSH-CAM agree that this defect can turn positive (a donor level), and that it is stable at a charge of +1 and 0. A level counts here however deep it is, and needn't dope the crystal. Further charges may be stable in each. The one level that can be compared is (+1/0): r²SCAN, HSE06 and DD-RSH-CAM put it 100%, 100% and 85% of the way up their gaps, and differ by 15% of the gap. In r²SCAN it is taken as shallow, with a hydrogen-like model's depth. These results aren't independent: the hybrids start from r²SCAN's structures and spins, or from each other's, and try no other charge, and r²SCAN takes HSE06's band edges.", "formation_energy_from_the_elements_in_mid_gap": {"about": "The guest comes from its element at 0 K, and any atom that it replaces returns to its own, so no compound limits their chemical potentials. The Fermi level is in the middle of HSE06's gap, and each method has its own lowest charge there. The elements have r²SCAN's structures and magnetic orders in each method, but for weak moments and moves worth under 0.05 eV, and any change that r²SCAN found in a larger supercell is added in each. Unless it's noted otherwise, the r²SCAN and rev-vdW-DF2 values are VASP's, shifted by our DFT code's difference from it on single points in r²SCAN. The HSE06 value comes from the same code and supercells as its levels, with no dispersion forces. The rev-vdW-DF2 value comes from single points in VASP on r²SCAN's structures and spins, at each charge within 0.5 eV of the lowest in r²SCAN. HSE06's and rev-vdW-DF2's formation energies haven't been checked against measurements. The shift of VASP's values is 0.29 eV upwards. The 4f electrons of Gd are held in the core, in the metal too, which may move all these values alike by some tenths of an eV.", "r²SCAN": {"program": "VASP, shifted towards our DFT code", "charge": 1, "energy_eV": -2.01}, "HSE06": {"program": "our DFT code", "charge": 1, "energy_eV": -2.11, "by_charge_with_fermi_level_at_valence_band_top_eV": {"+1": -3.78, "0": -0.44}}, "rev-vdW-DF2": {"program": "VASP, shifted towards our DFT code", "charge": 1, "energy_eV": -1.62}, "agreement": {"on_the_sign": "they agree", "spread_eV": 0.49, "spread_as_percent_of_the_mean_size": 26}}, "explaining_quantities": {"about": "These are for the first supercell, and the charges that came out stable, except those whose energy is only an estimate. Each functional relaxes from the last one's structure, and stops once it's predicted to gain under 8 meV more (16 in r²SCAN, after its first step), so distances may be a few hundredths of an Å off its own minimum, or still the last one's. One k-point can split bonds that should be equal, by as much as 6% for a soft centre in a narrow gap, and so a splitting of that size doesn't show a real distortion. A guest's move off its site may be false too. Orbitals are Kohn–Sham ones at the supercell's one k-point, which misses the band edges, and count from that functional's own valence-band top with no correction for the cell's charge, so they aren't transition levels. The nearest atoms needn't all be bonded.", "host_band_edges_on_r²SCAN's_structure_with_the_mean_potentials_aligned": {"r²SCAN": {"valence_band_top_eV": 0.0, "conduction_band_bottom_eV": 2.18}, "HSE06": {"valence_band_top_eV": -0.72, "conduction_band_bottom_eV": 2.58}}, "r²SCAN": {"moments_and_shares": "within VASP's atomic spheres", "nearest_atoms_of_the_replaced_atom_Å": {"O": [2.8, 2.8, 2.81, 2.81, 2.81, 2.81, 2.81, 2.81, 2.91, 2.91, 2.92, 2.92]}, "by_charge": {"+1": {"nearest_atoms_Å": {"O": [2.34, 2.36, 2.37, 2.37, 2.67, 2.72, 2.74, 2.77, 3.29, 3.3], "Ti": [3.27, 3.3]}, "guest_off_its_site_Å": 0.47, "largest_move_of_a_host_atom_Å": 0.18, "the_cell's_moment_μB": 0, "highest_filled_orbital": {"eV": -0.26, "percent_on_the_guest": 0}, "lowest_empty_orbital": {"eV": 2.53, "percent_on_the_guest": 0}}}}, "HSE06": {"moments_and_shares": "Hirshfeld's and Voronoi's, in our DFT code", "nearest_atoms_of_the_replaced_atom_Å": {"O": [2.78, 2.79, 2.79, 2.79, 2.81, 2.81, 2.82, 2.82, 2.93, 2.93, 2.93, 2.94]}, "by_charge": {"+1": {"nearest_atoms_Å": {"O": [2.34, 2.36, 2.37, 2.37, 2.69, 2.74, 2.76, 2.78], "Ti": [3.29, 3.3, 3.31, 3.31]}, "guest_off_its_site_Å": 0.47, "largest_move_of_a_host_atom_Å": 0.17, "the_cell's_moment_μB": 0, "highest_filled_orbital": {"eV": -0.28, "percent_on_the_guest": 0}, "lowest_empty_orbital": {"eV": 3.75, "percent_on_the_guest": 0}}, "0": {"nearest_atoms_Å": {"O": [2.32, 2.35, 2.35, 2.36, 2.63, 2.72, 2.78, 2.81, 3.32], "Ti": [3.26, 3.28, 3.3]}, "guest_off_its_site_Å": 0.48, "largest_move_of_a_host_atom_Å": 0.2, "the_cell's_moment_μB": 1, "moment_on_the_guest_μB": 0.0, "highest_filled_orbital": {"eV": 2.45, "percent_on_the_guest": 0}, "lowest_empty_orbital": {"eV": 3.96, "percent_on_the_guest": 0}}}}, "DD-RSH-CAM": {"moments_and_shares": "Hirshfeld's and Voronoi's, in our DFT code", "nearest_atoms_of_the_replaced_atom_Å": {"O": [2.78, 2.79, 2.79, 2.79, 2.81, 2.81, 2.82, 2.82, 2.93, 2.93, 2.93, 2.94]}, "by_charge": {"+1": {"nearest_atoms_Å": {"O": [2.35, 2.36, 2.37, 2.37, 2.7, 2.75, 2.76, 2.79, 3.31], "Ti": [3.29, 3.3, 3.31]}, "guest_off_its_site_Å": 0.46, "largest_move_of_a_host_atom_Å": 0.16, "the_cell's_moment_μB": 0, "highest_filled_orbital": {"eV": -0.27, "percent_on_the_guest": 0}, "lowest_empty_orbital": {"eV": 4.74, "percent_on_the_guest": 0}}, "0": {"nearest_atoms_Å": {"O": [2.32, 2.36, 2.37, 2.37, 2.62, 2.73, 2.8, 2.82, 3.3], "Ti": [3.25, 3.29, 3.3]}, "guest_off_its_site_Å": 0.47, "largest_move_of_a_host_atom_Å": 0.21, "the_cell's_moment_μB": 1, "moment_on_the_guest_μB": 0.0, "highest_filled_orbital": {"eV": 1.95, "percent_on_the_guest": 0}, "lowest_empty_orbital": {"eV": 4.93, "percent_on_the_guest": 0}}}}}, "structure": {"host": {"relaxed_in": "r²SCAN", "relaxed_by": "our DFT code", "cell": {"a": 3.972, "c": 4.113}, "sites": [["Ba", "1a", 0, 0, 0], ["Ti", "1b", 0.5, 0.5, 0.4818], ["O", "1b", 0.5, 0.5, 0.0394], ["O", "2c", 0.5, 0, 0.5223]], "starting_structure": "a measured one from the Crystallography Open Database"}, "defect_in_r²SCAN": {"supercell_vectors_Å": [[-3.972, -7.944, -4.113], [3.972, -7.944, 4.113], [-7.944, 3.972, 4.113]], "the_16_nearest_atoms_from_the_guest_by_charge_Å": {"+1": [["O", -1.85, 0.02, -1.43], ["O", 0.03, -1.87, -1.44], ["O", 1.91, 0.01, -1.4], ["O", 0.03, 1.9, -1.41], ["O", -1.83, -1.84, 0.6], ["O", -1.85, 1.9, 0.61], ["O", 1.91, -1.87, 0.61], ["O", 1.91, 1.91, 0.61], ["Ti", -1.98, -2.0, -1.67], ["O", -1.94, 0.03, 2.65], ["O", 0.04, -1.96, 2.65], ["Ti", -1.99, 2.03, -1.67], ["Ti", 2.05, -1.99, -1.66], ["Ti", 2.03, 2.03, -1.65], ["O", 0.04, 2.0, 2.63], ["O", 2.01, 0.02, 2.64]]}}}, "notes": {"on all the methods": ["By its imaginary polar vibration the perfect crystal would distort at 0 K, and these numbers are for the undistorted form.", "Charges from +1 to −1 were calculated, in a supercell of 60 atoms whose images lie 9.8 Å apart. There, at one mean-value k-point, away from Γ, VASP relaxed 18 defect structures with PBEsol, and then, with r²SCAN, the best at each charge that the defect held. A relaxation stops, often at its first step in the second functional, once it is predicted to gain under 4 meV more in the first or 8 meV in the second (16 after its first step), and that gain is counted. One that runs out of steps may have up to 50 meV left. The size correction (after Kumagai and Oba) uses a static permittivity taken as 21 to over 200 by axis. In our DFT code's perturbation theory with r²SCAN a polar vibration is imaginary, at 130i cm⁻¹, so the crystal has no static permittivity of its own, and that vibration is taken as real and very soft. Of the structures in PBEsol, 4 began from random distortions, at a charge of +1. Where PBEsol left other forms near the best there, the lowest few were relaxed in r²SCAN too. That stage found no clearly lower state that is counted.", "The 4f electrons of Gd are held in the core, so any band edge, level or trapping that they would bring is left out. At a charge of −1 the extra electrons spread widely from each of the search's usual starting structures that settled in PBEsol, whose conduction band lies too low. So four distorted starting structures were relaxed again at a k-point where that band lies 0.15 eV higher. None gave a settled structure with those electrons localised in the gap. A DX centre isn't ruled out.", "Only the nearest neighbours are listed, so longer bonds may be left out.", "Every value leaves out spin–orbit coupling, which in r²SCAN hardly changes the host's gap.", "The host was relaxed with its symmetry kept. On a coarser k-mesh that both codes took, VASP's gap with the supercell's PAW files differs from our DFT code's in HSE06 by −0.095 eV (−2.9%), and in DD-RSH-CAM by −0.104 eV (−2.4%). The conduction-band bottom is set by our DFT code's gap, so depths below it from VASP's cells would change by as much against VASP's own.", "DD-RSH-CAM's share of exact exchange comes from the electronic permittivity in r²SCAN, and wasn't made self-consistent. Fitted to the screening in the random-phase approximation on r²SCAN's bands, its inverse range is 1.45 Å⁻¹.", "The search can still miss a lower structure. In 91 settled defects of a random sample, twelve further random starting structures at each charge that they held lowered the least energy at some Fermi level by over 0.1 eV in 11, in r²SCAN's first supercell. The median of those falls was 0.4 eV (17% of the gap), and the largest 1.9 eV. Counting unstable charges too, 27 of 424 states fell by over 0.1 eV. This record's values include no such further random structures.", "To scale any error here, 0.1 eV is 3% of this crystal's gap in HSE06. The tests and other runs of ours that the methods' notes cite mostly used earlier builds of the programs."], "on r²SCAN": ["Aligned by the mean electrostatic potential, HSE06's valence-band top lies 0.73 eV below r²SCAN's, and its conduction-band bottom 0.40 eV above r²SCAN's, whose gap is 2.18 eV with the supercell's settings. Unless it is said below, a deep level stays put while those edges move, so its depth changes by that edge's shift.", "With r²SCAN, VASP also relaxed the states that are stable or nearly so in a larger supercell, of 130 atoms whose images lie 12.6 Å apart, and corrected them likewise. That changed their energies by −0.01 eV at +1. The results include those changes, while the structures are the first cell's. Any other charge takes the change of the nearest one that was repeated. Counting from the valence-band top, the first cell alone gave (+1/0) shallow, under 0.01 eV from the conduction-band bottom by a hydrogen-like model.", "The level (+1/0) is shallow: no deeper state of its electron was found by a search that began in PBEsol, and a hydrogen-like model with a calculated band mass of 0.67 free-electron masses binds it by under 0.01 eV.", "At a charge of +1, it has 8 O at 2.34 to 2.77 Å, where Ba had 12 O at 2.79 to 2.93 Å (of which 4 O are now 3.29 to 3.32 Å away), and lies 0.5 Å off the site.", "O₂ is taken as no richer than at 1000 K and 1 bar, and all else is at 0 K. With the Fermi level less than 3.13 eV above the valence-band top its energy is below zero, so it would form until it had pushed the Fermi level back.", "In such a compound of Ti, HSE06's gap may be too wide as well as too narrow, and the levels' depths err with it. The edges' error also passes into the formation energies of charged states, and of those with a shallow or localised carrier.", "The chemical potentials rest on energies at 0 K in r²SCAN, by our DFT code, of the elements, the host and any competing phases, each relaxed within its symmetry and searched for lower magnetic states in small cells. Those phases were picked from lists of known and predicted crystals by earlier calculations and learned potentials' estimates, so one may have been missed. Unmeasured cells that seem to be only the host with a little of the guest weren't counted.", "The formation energy depends only on the difference between the two chemical potentials, and other pairs may give the same.", "In our DFT code's runs too the 4f electrons of Gd were held in the core, which can put a potential that is counted from the metal some tenths of an eV off."], "on HSE06": ["Our DFT code then relaxed the perfect cell and two of the defect's structures in HSE06, on the same lattice. The perfect cell's atoms moved by up to 0.03 Å, which gained 0.16 eV, and the defect's structures were given the same moves beforehand. The valence-band top and the gap of 3.35 eV are HSE06's by our DFT code for the crystal's own cell, whose atoms were relaxed likewise, but on a k-mesh and with its symmetry kept. That widened the gap by 0.04 eV.", "At each structure's end our DFT code searched for a lower electronic state, with the net spin free. The atoms were held in that search, so it can miss a state that is lower only once they have moved. For the states that count it found none more than 0.03 eV lower.", "With r²SCAN, VASP also relaxed the states that are stable or nearly so in a larger supercell, of 130 atoms whose images lie 12.6 Å apart, and corrected them likewise. That changed their energies by −0.01 eV at +1. HSE06 wasn't run in that cell, and its energies at those charges are given the same changes. Any other charge takes the change of the nearest one that was repeated.", "As the Fermi level rises through the gap, the defect's charge goes from +1 to 0. (+1/0) lies 3.34 eV above the valence-band top and 0.00 eV below the conduction-band bottom. No negative state was found to be stable in the gap.", "Counting from the valence-band top, the study from r²SCAN's energies, in HSE06's gap of 3.31 eV on r²SCAN's structure, has (+1/0) shallow, under 0.01 eV from the conduction-band bottom by a hydrogen-like model.", "At a charge of +1, it has 8 O at 2.34 to 2.78 Å, where Ba had 12 O at 2.78 to 2.94 Å (of which 4 O are now 3.32 Å away), and lies 0.5 Å off the site. At a charge of 0, with one unpaired electron and 72% of the atoms' spin on one Ti, it has 8 O at 2.32 to 2.81 Å, where Ba had 12 O at 2.78 to 2.94 Å (of which 4 O are now 3.32 to 3.37 Å away), and lies 0.5 Å off the site.", "The defect's own relaxation in HSE06 gained 0.04 eV at +1 and 0.21 eV at 0.", "In such a compound of Ti, HSE06's gap may be too wide as well as too narrow, and the levels' depths err with it."], "on DD-RSH-CAM": ["Our DFT code then relaxed the perfect cell and two of the defect's structures in DD-RSH-CAM, on the same lattice. The perfect cell's atoms moved by up to 0.04 Å, which gained 0.24 eV, and the defect's structures were given the same moves beforehand. The valence-band top and the gap of 4.31 eV are DD-RSH-CAM's by our DFT code for the crystal's own cell, whose atoms were relaxed likewise, but on a k-mesh and with its symmetry kept. That widened the gap by 0.05 eV. DD-RSH-CAM's share of exact exchange falls from 100% at short range to 18% at long range, which is the inverse of the crystal's electronic permittivity, and is half way between at 0.3 Å. Where a band edge is made of d levels whose shell isn't full, DD-RSH-CAM's gap can be far too wide: by 1 to 3 eV in the monoxides from MnO to NiO (Liu et al., 2020, J. Phys.: Condens. Matter 32, 015502). In our tests it is 0.7 eV too wide in TiO₂, whose shell is empty, and in LiCoO₂, whose cobalt has no moment, it is 6.5 eV where HSE06 gives 4.2.", "At each structure's end our DFT code searched for a lower electronic state, with the net spin free. The atoms were held in that search, so it can miss a state that is lower only once they have moved. For the states that count it found none more than 0.03 eV lower.", "With r²SCAN, VASP also relaxed the states that are stable or nearly so in a larger supercell, of 130 atoms whose images lie 12.6 Å apart, and corrected them likewise. That changed their energies by −0.01 eV at +1. DD-RSH-CAM wasn't run in that cell, and its energies at those charges are given the same changes. Any other charge takes the change of the nearest one that was repeated.", "As the Fermi level rises through the gap, the defect's charge goes from +1 to 0. (+1/0) lies 3.67 eV above the valence-band top and 0.65 eV below the conduction-band bottom. No negative state was found to be stable in the gap.", "Counting from the valence-band top, the study from r²SCAN's energies, in HSE06's gap of 3.3 eV, has (+1/0) shallow, under 0.01 eV from the conduction-band bottom by a hydrogen-like model.", "At a charge of +1, it has 8 O at 2.35 to 2.79 Å, where Ba had 12 O at 2.77 to 2.95 Å (of which 4 O are now 3.32 Å away), and lies 0.5 Å off the site. At a charge of 0, with one unpaired electron and 81% of the atoms' spin on one Ti, it has 8 O at 2.32 to 2.82 Å, where Ba had 12 O at 2.77 to 2.95 Å (of which 4 O are now 3.30 to 3.36 Å away), and lies 0.5 Å off the site.", "The defect's own relaxation in DD-RSH-CAM gained 0.04 eV at +1 and 0.63 eV at 0.", "At a charge of 0 the defect can capture a hole from the valence-band top, which frees 3.67 eV. The atoms then move, by 1.6 amu^½ Å in mass-weighted distance, and give 1.07 eV to phonons, so the emission peaks at 2.59 eV. Of that relaxation, 0.31 eV is the correction for the cell's size, mostly for the ions' polarisation beyond it. The motion and its forces are only those within the cell. By the forces that set off that motion, the phonons' mean energy is 84 meV, and so the Huang–Rhys factor is 13. That makes the band 0.71 eV wide at half its height in the cold, and 0.74 eV at 300 K. The two states' parabolas cross 1.6 eV up, which is the classical barrier to capture without light. Any error in DD-RSH-CAM's gap passes into these energies. Stiff modes rule the phonons' mean energy, so the Huang–Rhys factor is a lower bound. This isn't the light of a transition within Gd's own d or f shells, which wasn't calculated. This hybrid's light, as it's calculated here, wasn't checked against measurement."]}, "run_times": ["HSE06 single point, with a search for lower states, in our DFT code (60 atoms): 219 s on 8 vCPUs (AMD EPYC).", "HSE06 relaxation, with a search for lower states, in our DFT code, 3 runs (60 atoms): 163 to 1,476 s each on 8 vCPUs (AMD EPYC, Intel Xeon).", "HSE06 band edges of the host in our DFT code (5 atoms): 8 s on 16 vCPUs (AMD EPYC).", "HSE06 relaxation of the host's own cell in our DFT code (5 atoms): 14 s on 8 vCPUs (AMD EPYC).", "HSE06 band edges of the host in our DFT code (5 atoms): 40 s on 8 vCPUs (Intel Xeon).", "DD-RSH-CAM single point, with a search for lower states, in our DFT code, 2 runs (60 atoms): 183 to 339 s each on 8 vCPUs (AMD EPYC).", "DD-RSH-CAM relaxation, with a search for lower states, in our DFT code, 3 runs (60 atoms): 299 to 3,741 s each on 8 vCPUs (AMD EPYC, Intel Xeon).", "DD-RSH-CAM band edges of the host in our DFT code (5 atoms): 9 s on 16 vCPUs (AMD EPYC).", "DD-RSH-CAM relaxation of the host's own cell in our DFT code (5 atoms): 21 s on 8 vCPUs (AMD EPYC).", "DD-RSH-CAM band edges of the host in our DFT code (5 atoms): 21 s on 8 vCPUs (AMD EPYC).", "HSE06 single point of a reference in our DFT code, 2 runs (1 to 2 atoms): 19 to 27 s each on 8 vCPUs (AMD EPYC).", "r²SCAN single point, with a search for lower states, in our DFT code, 2 runs (60 atoms): 29 to 55 s each on 8 vCPUs (AMD EPYC).", "r²SCAN single point of a reference in our DFT code, 2 runs (1 to 2 atoms): 2 to 6 s each on 8 vCPUs (AMD EPYC)."]}